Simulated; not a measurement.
{"series": "Selective deposition: Ru(dmbd)(CO)₃ [tricarbonyl(2,3-dimethylbutadiene)ruthenium], after each inhibitor, on two surfaces. The first is bare Cu(111), and the second is methylated amorphous SiO₂ (a model of SiOCH), with 2.8 Si–CH₃ and 1.4 OH per nm²", "what_changes": "the inhibitor", "about": "These values are gathered from the members' own records, and the series may have further members that aren't given here. A pair of members is compared in the methods that have both. The methods disagree on it if two put it in opposite orders, each by more than any stated margin, and it's otherwise too close to tell if one is within that margin. Signs are counted likewise. A percentage is null where the mean size is within the margin. Agreement between methods doesn't show that they're right.", "quantities": [{"quantity": "the inhibitor's binding energy on the first clean surface less that on the second, in eV, which is negative where the first binds it more strongly", "methods_and_checks": ["Plane-wave PAW DFT, on periodic slabs. Learned potentials quenched any glass and proposed the poses and paths, and r²SCAN+rVV10 refined the lowest, so it gives the structures, bond lengths and charges. The other functionals' energies are single points on those structures, with hybrids only where the slab has a gap. A lower pose or path may exist, and only a few sorts of first reaction were searched. This method's transition states missed our check against measurements: r²SCAN+rVV10 put 18 of 19, mostly of small molecules on silicon and metals, lower against the gas than experiments do, and was off by 0.38 eV on average (76% of their mean size, or 3.7 decades in a rate at 250 °C), and rev-vdW-DF2 by 0.30 eV (59%). A second check judged r²SCAN+rVV10's mean errors by pass marks that we fixed beforehand. Its measurements are mostly of small molecules, and its desorptions mostly of weakly bound ones, near 200 K. The 55 free-energy barriers to desorption from metals were 22% off, mostly too high, which passes, but is no better than guessing one value for all (rev-vdW-DF2 was 30% off, mostly too low, and misses). Without Au and Ag r²SCAN+rVV10's error is 32%, which would miss. The 31 on bare oxides and graphite were 18% off, which passes (rev-vdW-DF2 was 29% off, and misses). The 20 prefactors of desorption were 1.5 decades off, mostly too high, which only just passes, but is no better than guessing one value for all. The 16 free-energy barriers to a first reaction on metals were 26% off, mostly too low, which misses (rev-vdW-DF2 was 26% off, mostly too low, and misses). The 14 free-energy barriers to a layer's decomposition on metals were 51% off, mostly too high, which misses, and is no better than guessing one value for all (rev-vdW-DF2 was 50% off, and misses). The worst was four times too high, in a perfect layer that left its fragments no free site, and 3 more layers gave no value. The 10 chances that a precursor reacts at a collision were 4.2 decades off, too high in 8, which misses, and is no better than guessing one value for all (rev-vdW-DF2 was 4.0 decades off, too high in 8, and misses). About half of those references are our estimates from the dose that saturates a face, whereas the calculation is for its best site. The 12 chances that H₂ or CH₄ reacts at a collision with a metal were 1.6 decades off, too high in 12, which passes (rev-vdW-DF2 was 1.0 decades off, too high in 10, and passes). The 43 full layers' densities were 27% off, which misses. On metals the outcome was right for 42 of 43 molecules that react on heating, and 18 of 27 that leave whole, which misses. Another 5 of its slowest cases hadn't ended. No rate was checked for a precursor of Mo, Ru or Hf, on a native oxide, or for any precursor on a layer. These are calculated steps on ideal slabs, and no forecast of whether or where a film grows, even where the methods agree. A rule that we built on such steps called 22 of 50 published cases of selective deposition rightly (44%), where always saying “no selectivity” gets 25."], "members": [{"member": "AcOH [acetic acid]", "note": "Its binding on SiOCH has these doubts. The search for poses also met a reacted state (AcOH → C₂H₄O₂(CH₃)*, with what it took from the face in brackets) at about -1.0 eV in r²SCAN+rVV10, below the bound molecule and every product on the surface that is given. No path to it is given, so the molecule may be held more firmly than these values and rates suggest.", "r²SCAN+rVV10": 0.18, "rev-vdW-DF2": 0.32, "optB88-vdW": 0.43}, {"member": "BuPO₃H₂ [butylphosphonic acid]", "r²SCAN+rVV10": -0.06, "rev-vdW-DF2": 0.16, "optB88-vdW": 0.24}, {"member": "BuSH [butanethiol]", "r²SCAN+rVV10": -0.39, "rev-vdW-DF2": -0.16, "optB88-vdW": -0.03}, {"member": "EtOH [ethanol]", "r²SCAN+rVV10": 0.12, "rev-vdW-DF2": 0.26, "optB88-vdW": 0.33}, {"member": "Hacac [acetylacetone (enol)]", "r²SCAN+rVV10": 0.03, "rev-vdW-DF2": 0.25, "optB88-vdW": 0.32}, {"member": "aniline", "r²SCAN+rVV10": -0.25, "rev-vdW-DF2": 0.04, "optB88-vdW": 0.17}, {"member": "hexyne [3-hexyne]", "r²SCAN+rVV10": -1.14, "rev-vdW-DF2": -0.69, "optB88-vdW": -0.41}, {"member": "pyridine", "r²SCAN+rVV10": -0.14, "rev-vdW-DF2": 0.03, "optB88-vdW": 0.14}], "agreement": {"margin": 0.05, "all methods": {"on_each_member's_sign": {"agree": 3, "disagree": 3, "too_close_to_tell": 2}, "on_each_pair's_order": {"agree": 26, "disagree": 0, "too_close_to_tell": 2}}, "rev-vdW-DF2 against r²SCAN+rVV10": {"on_each_member's_sign": {"agree": 4, "disagree": 1, "too_close_to_tell": 3}, "on_each_pair's_order": {"agree": 26, "disagree": 0, "too_close_to_tell": 2}, "mean_difference": 0.232, "mean_absolute_difference_as_percent_of_the_mean_size": 80.5, "mean_absolute_difference_in_changes_between_members_as_percent_of_their_mean_size": 24.4}, "optB88-vdW against r²SCAN+rVV10": {"on_each_member's_sign": {"agree": 3, "disagree": 3, "too_close_to_tell": 2}, "on_each_pair's_order": {"agree": 26, "disagree": 0, "too_close_to_tell": 2}, "mean_difference": 0.355, "mean_absolute_difference_as_percent_of_the_mean_size": 122.9, "mean_absolute_difference_in_changes_between_members_as_percent_of_their_mean_size": 37.3}}}]}